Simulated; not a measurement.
{"material": "amorphous SiO₂/largely crystalline HfO₂ with an oxide layer of 75% Ta and 25% Sc", "family": "dipole layers between amorphous silica and largely crystalline hafnia", "design": {"dopant": "Sc", "codopant": "Ta", "share": 75}, "added_cations_1e14_per_cm2": {"Sc": 1.81, "Ta": 5.44}, "method": "Learned potentials made this structure. NEP89 quenched the two films, and PET-MAD relaxed them, and then, with every mass set to 25 u, melted the middle of the stack at 5000 K, held it at 3200 K for 4.5 ps, cooled it to 1400 K in 9 ps and then to 100 K, and relaxed it. r²SCAN at 500 eV (PAW, Γ point, dipole correction) then relaxed it for up to 12 steps, towards 0.12 eV/Å. Atoms tagged 0 stayed where the potentials put them, and those tagged 2 moved as one body. The undoped stacks' and crystalline oxides' values were calculated beforehand in the DFT code, with the same PAW files. A threshold shift is the vacuum step of a blank, which is the same stack with a layer of HfO₂, less this stack's.", "check_against_measurements": "This method missed its check: for six elements, differences between mean shifts were 0.32 V off, where 0.25 was allowed and predicting no change gives 0.44. That supports a large change's direction, and not its size. The other quantities are unchecked. Measured with Sc alone, in other stacks: −0.05 V for a whole film of its oxide, with fixed charge taken out (Adachi et al., ECS Transactions 11(4), 157, 2007).", "limits": "There is no silicon channel, gate metal or fixed charge, and the layer was put at the interface by hand. The potentials have no explicit long-range electrostatics. PET-MAD's energies favour large dipoles more than r²SCAN's do, so it probably exaggerates differences between layers. The slab's free faces can set its gap. The melt's height is fixed by an assumed volume for each oxide, which the added thickness mostly repeats.", "note": "This is one small glass. Its step scatters from glass to glass by 0.6 to 1.2 V, depending on the layer, so only the mean of many is a prediction. A state's shares are as the DFT code divides it among the atoms, and another division would give other shares.", "zero_of_the_shifts": "The blank only adds HfO₂ to HfO₂, which should shift nothing, yet its vacuum step lies 0.26 ± 0.05 V from that of the stack with no layer, for an unknown cause. So the zero of these shifts is unsure by about that much, and those from the blank were mostly more negative than the measured ones. This layer's mean shift is negative from the blank and positive from the stack with no layer, so the calculation doesn't show which way it moves a threshold.", "threshold_shift_of_all_cells_V": {"mean": -0.075, "standard_error": 0.071, "cells": 124, "mean_from_the_stack_with_no_layer": 0.193}, "r2SCAN": {"vacuum_step_hafnia_less_silica_eV": -2.023, "slab_gap_eV": 3.673, "highest_filled_state_shares": {"Si": 0.01, "O": 0.96, "Hf": 0.01, "Ta": 0.01, "Sc": 0.01}, "lowest_empty_state_shares": {"Si": 0.0, "O": 0.36, "Hf": 0.08, "Ta": 0.55, "Sc": 0.01}, "threshold_shift_V": -0.119, "largest_force_left_eV_per_angstrom": 2.581, "dopants": {"Sc": {"effective_coordination_number": 4.73, "oxygen_bond_angstrom": 2.074, "share_of_its_oxygens_on_Si": 0.2, "share_of_its_oxygens_on_Hf": 0.3}, "Ta": {"effective_coordination_number": 4.86, "oxygen_bond_angstrom": 1.931, "share_of_its_oxygens_on_Si": 0.15, "share_of_its_oxygens_on_Hf": 0.7}}, "Si_O_Si_bridges": 43, "oxygens_on_one_Si": 10, "O_O_bonds": 0}, "structure_from_the_learned_potentials": {"cell_angstrom": [10.5, 10.5, 30.0], "elements": "Si Si O O O Si O Si Si O O Si O O Si O O O O O O Si O O Si Si Si Si O O O Si O O O O Si O Si O O O O O Si O O O Si O O Si O Si O O Si O O O Si O Si O O O O O Si O Si O Hf O Hf O O O O O O O O O Hf Hf Hf Hf O O O O O O O Hf Hf Hf O O O O O Hf Hf O O O O Hf O Hf O O O Hf O Hf Hf O Hf O O Hf O O O O Hf Hf Hf O Hf O O O O O Hf O Hf O O O O O O Ta O O Ta O O O O O O O O O Ta O Ta Ta Sc Ta O O O Sc", "tags": "11010011101110000100101101000010011000100000001101111100010111110011101111111111112121212122211211222122222122221212212212121221212111212111122211111111111111111111111111", "positions_angstrom": [[1.582, 4.938, 11.674], [5.71, 7.53, 9.741], [6.332, 1.3, 5.435], [4.022, 2.218, 11.878], [5.314, 8.679, 8.642], [4.929, 1.329, 6.289], [6.126, 2.143, 13.279], [7.595, 3.387, 10.658], [10.035, 2.968, 15.506], [9.841, 3.925, 7.162], [6.027, 3.634, 10.989], [8.834, 0.968, 11.595], [10.311, 1.2, 11.052], [1.359, 10.039, 5.682], [8.41, 9.022, 7.629], [3.289, 8.158, 5.862], [5.456, 6.79, 6.658], [8.372, 3.991, 11.964], [3.045, 9.826, 7.875], [9.927, 9.384, 7.2], [4.492, 6.608, 10.262], [8.284, 3.799, 7.624], [6.181, 1.765, 16.077], [10.353, 6.929, 15.817], [10.483, 0.13, 6.327], [9.747, 6.828, 12.302], [7.74, 1.018, 6.209], [6.879, 6.454, 7.353], [4.402, 2.863, 6.369], [0.426, 1.409, 7.197], [0.015, 8.036, 12.996], [3.821, 6.833, 6.641], [3.861, 0.31, 5.598], [4.817, 4.55, 13.097], [9.996, 3.739, 14.087], [8.003, 7.577, 7.024], [0.567, 2.962, 7.588], [3.082, 6.84, 8.119], [0.985, 2.186, 10.582], [7.867, 2.301, 7.196], [8.279, 9.181, 9.221], [9.19, 0.723, 5.456], [6.716, 6.516, 8.972], [3.444, 5.372, 6.015], [4.472, 10.071, 8.648], [1.948, 3.514, 7.014], [7.828, 1.782, 10.621], [4.469, 0.069, 10.17], [2.856, 9.693, 6.244], [0.175, 5.681, 11.679], [2.209, 1.128, 10.512], [3.45, 5.796, 9.31], [6.467, 8.259, 10.958], [8.618, 4.465, 13.503], [8.104, 3.951, 9.216], [0.556, 2.949, 9.206], [3.469, 4.04, 6.964], [8.729, 1.434, 13.114], [7.447, 10.14, 6.991], [8.793, 6.077, 13.407], [5.261, 3.152, 12.357], [3.609, 10.105, 12.48], [3.826, 5.696, 13.731], [1.339, 3.34, 11.666], [3.98, 4.497, 8.469], [5.157, 0.792, 7.822], [2.271, 5.343, 10.268], [8.386, 9.918, 11.665], [3.572, 0.773, 11.31], [7.414, 4.981, 6.928], [8.028, 8.677, 10.727], [8.896, 7.373, 11.043], [9.151, 8.921, 19.046], [4.139, 9.085, 16.245], [7.453, 1.66, 20.377], [0.517, 7.396, 18.725], [2.086, 9.107, 14.687], [3.584, 0.636, 14.862], [9.538, 5.24, 20.689], [0.224, 0.268, 14.873], [4.364, 5.756, 18.606], [7.917, 10.487, 19.424], [2.308, 9.62, 24.556], [6.096, 5.421, 20.352], [2.305, 2.936, 23.031], [3.983, 6.788, 20.378], [5.805, 8.185, 23.036], [7.308, 0.984, 14.35], [4.056, 6.781, 22.55], [5.719, 2.878, 20.781], [9.307, 9.616, 24.561], [7.555, 9.303, 22.744], [2.305, 1.56, 24.503], [9.334, 7.88, 20.847], [2.431, 5.432, 20.48], [4.058, 0.27, 24.128], [2.018, 9.107, 19.072], [7.396, 3.39, 16.51], [2.306, 6.81, 24.506], [0.556, 9.303, 22.741], [0.559, 6.782, 22.55], [3.918, 3.11, 18.918], [0.556, 4.053, 22.738], [5.806, 2.937, 23.031], [7.557, 0.269, 24.129], [2.303, 4.368, 24.557], [7.554, 6.783, 22.55], [8.963, 8.765, 17.04], [4.055, 1.532, 22.547], [7.556, 5.52, 24.13], [0.558, 1.531, 22.545], [9.306, 2.936, 23.03], [2.206, 7.952, 20.847], [5.807, 4.364, 24.56], [7.128, 2.979, 18.675], [4.055, 5.52, 24.132], [7.557, 1.532, 22.546], [5.861, 9.38, 19.424], [0.557, 5.519, 24.128], [9.306, 6.807, 24.504], [0.692, 1.414, 20.446], [4.056, 4.054, 22.743], [0.188, 10.06, 19.694], [9.306, 8.186, 23.035], [2.542, 0.189, 20.144], [4.059, 9.306, 22.739], [9.306, 1.556, 24.499], [9.314, 2.243, 20.839], [2.307, 8.186, 23.034], [4.048, 1.509, 20.383], [0.557, 0.27, 24.127], [4.196, 7.348, 13.629], [7.938, 6.358, 20.38], [0.779, 2.366, 18.73], [5.805, 9.614, 24.565], [5.768, 0.345, 20.792], [9.307, 4.366, 24.558], [2.323, 2.553, 20.981], [2.14, 3.171, 17.728], [1.027, 2.469, 15.958], [0.712, 6.306, 20.57], [5.807, 1.554, 24.498], [7.557, 4.054, 22.741], [5.803, 6.805, 24.506], [3.753, 5.509, 15.34], [7.505, 4.152, 14.662], [3.13, 1.546, 16.966], [7.354, 8.76, 16.049], [8.747, 1.94, 15.723], [8.696, 6.026, 18.362], [10.248, 5.93, 17.314], [6.53, 7.125, 15.984], [9.482, 4.11, 16.633], [6.42, 9.806, 17.301], [5.58, 8.036, 20.959], [5.847, 9.946, 14.722], [1.388, 5.011, 17.574], [1.52, 9.856, 17.254], [7.328, 7.96, 19.15], [2.424, 5.455, 12.958], [1.81, 0.429, 15.752], [5.912, 4.587, 17.167], [3.888, 9.194, 14.138], [5.524, 4.152, 19.062], [4.838, 6.33, 16.697], [4.786, 0.389, 16.567], [4.727, 0.5, 18.525], [3.961, 8.368, 18.974], [8.305, 9.504, 14.598], [10.385, 8.754, 14.738]]}, "structure_after_r2SCAN": {"cell_angstrom": [10.5, 10.5, 30.0], "elements": "Si Si O O O Si O Si Si O O Si O O Si O O O O O O Si O O Si Si Si Si O O O Si O O O O Si O Si O O O O O Si O O O Si O O Si O Si O O Si O O O Si O Si O O O O O Si O Si O Hf O Hf O O O O O O O O O Hf Hf Hf Hf O O O O O O O Hf Hf Hf O O O O O Hf Hf O O O O Hf O Hf O O O Hf O Hf Hf O Hf O O Hf O O O O Hf Hf Hf O Hf O O O O O Hf O Hf O O O O O O Ta O O Ta O O O O O O O O O Ta O Ta Ta Sc Ta O O O Sc", "tags": "11010011101110000100101101000010011000100000001101111100010111110011101111111111112121212122211211222122222122221212212212121221212111212111122211111111111111111111111111", "positions_angstrom": [[1.548, 4.88, 11.697], [5.713, 7.529, 9.743], [6.332, 1.3, 5.435], [4.067, 2.087, 11.964], [5.314, 8.679, 8.642], [4.929, 1.329, 6.289], [6.26, 2.199, 13.245], [7.542, 3.43, 10.647], [10.149, 3.394, 15.436], [9.841, 3.925, 7.162], [5.968, 3.656, 10.997], [8.835, 0.985, 11.541], [10.267, 1.119, 10.861], [1.359, 10.039, 5.682], [8.41, 9.022, 7.629], [3.289, 8.158, 5.862], [5.456, 6.79, 6.658], [8.348, 4.14, 11.867], [3.045, 9.826, 7.875], [9.927, 9.384, 7.2], [4.488, 6.618, 10.259], [8.284, 3.799, 7.624], [6.316, 2.241, 16.151], [10.16, 7.341, 15.747], [10.483, 0.13, 6.327], [9.813, 6.928, 12.244], [7.74, 1.018, 6.209], [6.879, 6.454, 7.353], [4.402, 2.863, 6.369], [0.426, 1.409, 7.197], [0.083, 8.142, 12.906], [3.821, 6.833, 6.641], [3.861, 0.31, 5.598], [4.723, 4.417, 13.184], [10.03, 3.993, 13.949], [8.003, 7.577, 7.024], [0.567, 2.962, 7.588], [3.082, 6.84, 8.119], [0.95, 2.152, 10.554], [7.867, 2.301, 7.196], [8.279, 9.181, 9.221], [9.19, 0.723, 5.456], [6.716, 6.516, 8.972], [3.444, 5.372, 6.015], [4.472, 10.071, 8.648], [1.948, 3.514, 7.014], [7.78, 1.829, 10.66], [4.43, 0.013, 10.188], [2.856, 9.693, 6.244], [0.22, 5.746, 11.657], [2.201, 1.133, 10.539], [3.447, 5.788, 9.321], [6.487, 8.228, 10.967], [8.62, 4.648, 13.376], [8.104, 3.951, 9.216], [0.556, 2.949, 9.206], [3.469, 4.04, 6.964], [8.949, 1.564, 13.023], [7.447, 10.14, 6.991], [8.781, 6.255, 13.32], [5.265, 3.095, 12.374], [3.43, 10.011, 12.483], [3.705, 5.502, 13.854], [1.235, 3.296, 11.658], [3.98, 4.497, 8.469], [5.157, 0.792, 7.822], [2.332, 5.281, 10.334], [8.322, 9.962, 11.677], [3.527, 0.698, 11.331], [7.414, 4.981, 6.928], [8.028, 8.712, 10.727], [8.98, 7.463, 10.981], [9.182, 9.488, 18.966], [4.337, 8.902, 15.865], [7.506, 2.189, 20.244], [0.493, 7.942, 18.618], [1.951, 8.825, 14.746], [3.632, 0.496, 14.866], [9.603, 5.766, 20.604], [0.54, 0.513, 14.674], [4.413, 6.243, 18.389], [7.92, 11.036, 19.249], [2.354, 10.159, 24.408], [6.108, 5.982, 20.204], [2.352, 3.475, 22.882], [4.044, 7.273, 20.2], [5.851, 8.724, 22.888], [7.61, 1.366, 14.385], [4.102, 7.321, 22.402], [5.756, 3.435, 20.635], [9.353, 10.155, 24.413], [7.602, 9.843, 22.595], [2.351, 2.099, 24.355], [9.409, 8.394, 20.72], [2.49, 5.972, 20.37], [4.104, 0.81, 23.98], [2.067, 9.632, 19.016], [7.551, 3.813, 16.506], [2.352, 7.35, 24.358], [0.602, 9.842, 22.592], [0.605, 7.322, 22.401], [4.032, 3.591, 18.695], [0.602, 4.593, 22.59], [5.852, 3.476, 22.882], [7.603, 0.808, 23.981], [2.35, 4.908, 24.409], [7.6, 7.323, 22.402], [8.918, 9.286, 17.013], [4.101, 2.072, 22.398], [7.603, 6.059, 23.981], [0.605, 2.071, 22.397], [9.352, 3.475, 22.882], [2.246, 8.468, 20.718], [5.854, 4.904, 24.412], [7.253, 3.515, 18.616], [4.102, 6.059, 23.983], [7.604, 2.071, 22.398], [5.876, 9.875, 19.324], [0.603, 6.058, 23.98], [9.353, 7.346, 24.355], [0.78, 2.044, 20.199], [4.103, 4.593, 22.594], [0.241, 10.684, 19.461], [9.352, 8.725, 22.886], [2.575, 0.72, 20.079], [4.105, 9.845, 22.591], [9.352, 2.095, 24.351], [9.384, 2.79, 20.644], [2.353, 8.726, 22.885], [4.067, 2.059, 20.219], [0.603, 0.81, 23.978], [4.102, 7.118, 13.685], [7.989, 6.86, 20.259], [1.192, 2.84, 18.459], [5.852, 10.153, 24.416], [5.774, 0.904, 20.608], [9.353, 4.906, 24.41], [2.395, 3.14, 20.826], [2.425, 3.811, 17.364], [1.159, 2.92, 15.796], [0.752, 6.831, 20.436], [5.853, 2.093, 24.35], [7.603, 4.593, 22.592], [5.85, 7.344, 24.357], [3.656, 5.35, 15.489], [7.538, 4.237, 14.53], [3.411, 2.17, 16.446], [7.37, 9.053, 15.972], [8.96, 2.292, 15.773], [8.656, 6.367, 18.269], [10.233, 6.401, 17.266], [6.771, 7.332, 15.806], [9.597, 4.561, 16.499], [6.27, 10.018, 17.256], [5.593, 8.555, 20.836], [6.186, 10.449, 14.937], [1.381, 5.518, 17.547], [1.774, 10.346, 17.093], [7.398, 8.468, 19.116], [2.318, 5.268, 13.059], [1.975, 0.961, 15.645], [6.033, 5.009, 17.052], [3.652, 8.969, 14.099], [5.595, 4.682, 18.915], [4.92, 6.726, 16.375], [4.978, 0.838, 16.403], [4.667, 0.95, 18.314], [3.984, 8.87, 18.841], [8.394, 9.766, 14.54], [10.392, 9.043, 14.572]]}, "run_times": ["melt and quench of 2 cells with the learned potential PET-MAD, 64 runs (170 atoms): 2,195 to 5,505 s each on 4 vCPUs (AMD EPYC, Intel Xeon).", "r²SCAN relaxation, 126 runs (170 atoms): 146 to 971 s each on 16 vCPUs (AMD EPYC, Intel Xeon).", "HSE06 single point, 4 runs (170 atoms): 446 to 531 s each on 16 vCPUs (AMD EPYC)."]}